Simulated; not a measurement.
{"formula": "Ca8AuSn2", "space_group": "C2/m", "property": "magnetic ground state among collinear orders", "method": {"name": "r²SCAN", "program": "dft", "known_error": "On metals with no moment on V to Ni or in an f shell in our tests, it told rightly whether a magnet has a net moment or is an antiferromagnet in 4 of 7, gave moments to 7 of 18 that have no magnetic order, and made weak magnets' moments several times too large. Its competing phases and elements may have used any of our builds. Put on one zero, their energies agreed within 0.13 meV per atom in nine of ten, but about one magnetic run in fifty ended in another state."}, "notes": ["The moments are spins alone, and a site's is that within a sphere whose radius is about 0.4 of its atom's shortest bond.", "A label such as Ca1 counts that element's sites, in the structure's order.", "The values with spin–orbit coupling rest on a further run, with no atom moved and the spins started along c. All the others leave it out.", "The polarisation is averaged over about 0.1 eV."], "caution": "Some of these results are doubtful; see the notes after them.", "structure": {"cell": {"a": 19.297, "b": 5.281, "c": 7.252, "beta": 107.41}, "sites": [["Ca", "4i", 0.0933, 0, 0.4283], ["Ca", "4i", 0.1529, 0, 0.9534], ["Ca", "4i", 0.2904, 0, 0.7038], ["Ca", "4i", 0.474, 0, 0.2044], ["Au", "2a", 0, 0, 0], ["Sn", "4i", 0.3144, 0, 0.2875]], "relaxed_in": "r²SCAN", "starting_structure": "a calculated one from the Alexandria database"}, "values": {"magnetic_order": "ferromagnetic", "kind_of_order_is_decided_in_this_method": false, "net_moment_μB_per_formula_unit": 1.0, "magnetisation_T": 0.033, "site_moments_μB": {"Ca1": 0.05, "Ca3": 0.05}, "spin_polarisation_at_fermi_level_percent": 45, "with_spin_orbit": {"net_spin_moment_μB_per_formula_unit": 0.99}, "without_it_on_the_same_k_points": {"net_spin_moment_μB_per_formula_unit": 0.97}, "list_of_orders": [{"order": "parallel spins", "energy_meV_per_magnetic_atom": 0}, {"order": "no moments", "energy_meV_per_magnetic_atom": 4.9}]}, "ground_state": {"method": "r²SCAN", "program": "dft", "energy_above_hull_meV_per_atom": 50}, "notes_on_the_results": {"notes": ["By their coarse meshes of k-points, the list's energies can be several meV off.", "The magnetic order is undecided, since the lowest states are too close to rank with confidence. One of them has no moments, and the values are for another. DFT often gives a metal weak moments that the real one lacks, so this one's may not be real.", "This is the lowest state found from seven collinear starts. The list's distances and energies, per magnetic atom, are from rougher runs with fewer k-points, on the structure relaxed from parallel spins. With the two compared states relaxed and with the full k-points, the best other state lies 3.0 meV per magnetic atom higher. Most of the moment lies outside the spheres of the atoms that count as magnetic, so these energies aren't couplings between those atoms' spins. The atoms that count as magnetic here are half of the Ca."]}}